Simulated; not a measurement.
{"material": "Pm-3m YZn(111) on Fddd TiGe₂(010)", "family": "joints between two conductors", "design": {"substrate": "TiGe2", "film": "YZn", "fit": 1}, "method": "One abrupt interface between two stoichiometric slabs in vacuum, at 0 K, with the film strained to the substrate. Indices are on the axes of each space group's standard setting. Each crystal was relaxed beforehand in r²SCAN+rVV10 in VASP. The learned potential PET-MAD ranked its faces and endings, and with D3 chose the arrangement, and but for magnetic metals and some other magnets set the film's thinning and inner displacements and each slab's far face, which DFT holds as they are. r²SCAN+rVV10 in our DFT code (PAW, 480 eV, dipole correction) relaxed up to 6 Å on each side of the interface, and the same atoms of each slab alone, for up to three pairs of endings. The values are those of the pair with the highest work of separation less the cost of its two cuts, which is the potential's less what the bare slabs gain in DFT.", "check_against_measurements": {"summary": "The works were compared with published values for 30 pairs. The 6 pairs of solid elements, whose values rest on estimated surface energies, were 0.27 J/m² off (root mean square), but the 24 of a metal on a carbide, nitride or boride, mostly measured as liquid drops and then raised by 28% (the median by which the solid metals' calculated surface energies exceed their liquids' measured surface tensions), were 1.3 J/m² too high on average, and their differences hardly beat predicting none (1.15 against 1.26 J/m²). The work functions of 41 faces, nearly all of elements, were 0.31 eV off, and 0.11 eV too low on average. Works between other compounds, and the distance, are unchecked. About a fifth of the library was added after this comparison: most of its magnets, ordered alloys and semimetals, every crystal of over 24 atoms, and those with Pr, Nd or a noble gas.", "properties": {"work of separation": {"bar": "missed, with an error in a change of 1.18 J/m², against a bar of 0.45 and 1.44 for predicting no change", "least_change_taken_as_resolved": "1.45 J/m²"}, "contact potential": {"bar": "missed, with an error in a change of 0.41 eV, against a bar of 0.30 and 0.82 for predicting no change", "least_change_taken_as_resolved": "0.45 eV"}}}, "warnings": ["Nothing tests how far the two crystals would react in time, or whether this interface could be grown. Other faces, endings or oxygen contents can give very different values."], "substrate": {"formula": "TiGe2", "space_group": "Fddd", "lattice_lengths_A": [5.016, 8.589, 8.74], "face": "(010)", "cells_in_the_ending": 1, "outer_planes_before_relaxing": "Ge, Ti at 0.7 Å, Ge at 1.4 Å, Ge at 2.1 Å", "on_the_relaxed_bare_face": "each element's outermost atom lies at a depth of 0.0 Å for Ge and 0.7 Å for Ti", "bare_work_function_eV": 4.66}, "film": {"formula": "YZn", "space_group": "Pm-3m", "lattice_lengths_A": [3.553, 3.553, 3.553], "face": "(111)", "cells_in_the_ending": 1, "outer_planes_before_relaxing": "Y, Zn at 1.0 Å, Y at 2.1 Å", "on_the_relaxed_bare_face": "each element's outermost atom lies at a depth of 0.0 Å for Y and 0.9 Å for Zn", "note": "The lattice lengths are the unstrained crystal's, and the bare levels the strained film's.", "bare_work_function_eV": 2.57}, "fit": "1 cell of YZn(111) on 1 of TiGe₂(010), with [1-10] along [100], in 21.9 Å² and 30 atoms; the film is strained by +0.4% and −0.2% in the plane and +0.1% along its normal", "values": {"work_of_separation_J_per_m2": 2.81, "shortest_distance_across_A": 2.84, "contact_potential_eV": -2.09}, "standard_errors": {}, "definitions": {"work_of_separation_J_per_m2": "The energy to part the interface into two relaxed slabs, with the film still strained.", "shortest_distance_across_A": "The shortest distance between an atom of the substrate and one of the film.", "contact_potential_eV": "The film's work function less the substrate's, on the bare faces that join."}, "search": ["the learned potential PET-MAD, with D3's dispersion, relaxed 32 placings of 2 pairs of endings, and has a work of separation of 2.98 J/m² for this one", "TiGe₂ ends, before relaxing and in one cell of its face, in Ge, Ti at 0.7 Å, Ge at 1.4 Å, Ge at 2.1 Å", "YZn ends, before relaxing and in one cell of its face, in Y, Zn at 1.0 Å, Y at 2.1 Å"], "other_endings": ["in the same DFT with YZn ending in Zn, Y at 1.0 Å, Zn at 2.1 Å, which ranks 0.39 J/m² behind: contact potential −0.88 eV and work of separation 2.42 J/m², with a bare work function of 3.78 eV for YZn and Zn–Ge nearest across (its joined cell's furthest atom, of Zn, moved 1.31 Å; less sure, for a rearranged joined cell)"], "bonding": "shortest distance across 2.84 Å (Y–Ge, the film's atom first); contacts within 1.17 times their covalent radii and 0.7 Å of both atoms' shortest: Y–Ge 27.4 per nm² at 2.84–3.22 Å, Zn–Ti 4.6 per nm² at 2.95 Å, Y–Ti 13.7 per nm² at 3.19–3.48 Å", "structure": {"cell_A": [[5.016, 0.0, 0.0], [2.508, 4.37, 0.0], [0.0, 0.0, 38.4]], "symbols": "Ge Ti Ge Ge Ti Ge Ge Ti Ge Ge Ti Ge Ge Ti Ge Ge Ti Ge Zn Y Zn Y Zn Y Zn Y Zn Y Zn Y", "substrate_atoms": 18, "positions_from_the_learned_potential_A": [[3.77, 2.19, 7.27], [0.01, 0.0, 7.99], [1.26, 2.18, 8.49], [5.02, 4.36, 9.1], [3.76, 2.18, 10.04], [2.51, 4.37, 10.72], [6.27, 2.19, 11.36], [2.51, 0.0, 12.08], [3.76, 2.18, 12.81], [0.0, 0.0, 13.54], [1.26, 2.18, 14.28], [5.02, 4.37, 14.89], [3.75, 2.18, 15.65], [7.51, 4.36, 16.48], [6.24, 2.18, 17.25], [2.49, 0.03, 17.55], [3.81, 2.2, 18.48], [6.65, 3.76, 19.38], [6.48, 3.78, 31.13], [3.97, 2.31, 30.47], [1.46, 0.85, 29.55], [6.47, 3.76, 28.38], [3.97, 2.31, 27.39], [1.46, 0.85, 26.37], [6.48, 3.76, 25.34], [3.97, 2.3, 24.35], [1.47, 0.85, 23.26], [6.47, 3.76, 22.32], [3.98, 2.3, 21.36], [1.46, 0.84, 20.13]], "relaxed_positions_A": [[3.77, 2.19, 7.27], [0.01, 0.0, 7.99], [1.26, 2.18, 8.49], [5.02, 4.36, 9.1], [3.76, 2.18, 10.04], [2.51, 4.37, 10.72], [6.27, 2.19, 11.36], [2.51, 0.0, 12.08], [3.76, 2.18, 12.81], [0.0, 0.0, 13.54], [1.26, 2.18, 14.31], [5.01, 4.37, 14.93], [3.75, 2.18, 15.68], [7.5, 4.36, 16.5], [6.24, 2.18, 17.26], [2.48, 0.03, 17.61], [3.83, 2.21, 18.49], [6.71, 3.81, 19.38], [6.49, 3.78, 31.17], [3.98, 2.32, 30.52], [1.47, 0.86, 29.6], [6.49, 3.77, 28.43], [3.98, 2.32, 27.44], [1.47, 0.86, 26.42], [6.48, 3.76, 25.39], [3.98, 2.31, 24.41], [1.48, 0.86, 23.28], [6.5, 3.77, 22.36], [4.0, 2.3, 21.43], [1.49, 0.87, 20.19]], "largest_force_eV_per_A": 0.013}, "run_times": ["structure search with the learned potential PET-MAD and D3 (30 atoms): 67 s on 16 vCPUs (Intel Xeon).", "r²SCAN+rVV10 relaxation of a slab in our DFT code, 5 runs (12 to 30 atoms): 21 to 98 s each on 16 vCPUs (AMD EPYC, Intel Xeon).", "r²SCAN+rVV10 single point of a slab in our DFT code, 5 runs (12 to 30 atoms): 10 to 46 s each on 16 vCPUs (AMD EPYC)."]}